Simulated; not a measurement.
{"formula": "K6OCl4", "space_group": "R-3c", "property": "effective masses", "method": {"name": "r²SCAN+rVV10 without spin–orbit coupling or phonons, as the bare bands' conductivity masses, averaged over each edge's carriers at 300 K", "program": "The DFT code and BoltzTraP2 26.3.1", "known_error": "We have no test on bands as narrow as its holes', whose masses depend strongly on the functional, and whose real carriers often hop as small polarons, while in our tests the electrons' masses of 12 semiconductors were 8% off HSE06's."}, "notes": ["A carrier's mass is the harmonic mean over directions.", "The distance to the next band is the least at one k-point, among the states within 0.1 eV of the edge.", "A density-of-states mass gives the effective density of states at 300 K, and can lie under the conductivity mass where a band isn't parabolic.", "Values are capped at 50 mₑ. A heavier mass is only rough, and the interpolation's noise can make it far too light.", "The remaining notes are on the crystal's structure and ground state.", "The gap in r²SCAN+rVV10 is typically 20 to 30% too narrow, by our tests."], "values": {"electron_mass_mₑ": 0.48, "electron_masses_by_direction_mₑ": {"in the ab plane": 0.47, "along c": 0.49}, "electron_density_of_states_mass_mₑ": 0.47, "effective_density_of_conduction_states_at_300_K_per_cm3": 8e+18, "conduction_bottom_at": "Γ", "distance_to_the_next_conduction_band_eV": 1.46, "hole_mass_mₑ": 21, "hole_masses_by_direction_mₑ": {"in the ab plane": "over 50", "along c": 8.1}, "hole_density_of_states_mass_mₑ": 16, "effective_density_of_valence_states_at_300_K_per_cm3": 1.6e+21, "valence_top_at": "Γ", "distance_to_the_next_valence_band_eV": 0.0}, "structure": {"cell": {"a": 11.897, "c": 15.037}, "sites": [["K", "36f", 0.0262, 0.1843, 0.4011], ["O", "6b", 0, 0, 0], ["Cl", "6a", 0, 0, 0.25], ["Cl", "18e", 0.3705, 0, 0.25]], "relaxed_in": "r²SCAN+rVV10", "starting_structure": "a calculated one from the Alexandria database"}, "ground_state": {"method": "r²SCAN+rVV10", "program": "dft", "energy_above_hull_meV_per_atom": 5, "magnetic_order": "none"}, "notes_on_the_results": {"notes": ["Holes, whose edge lies at Γ: 120 mₑ in the ab plane and 8.08 along c, with a harmonic mean of 21.4. Their density-of-states mass, with all bands and valleys, is 16.1 mₑ. At the edge's own wavevector, the next band lies 0.06 eV lower. Among the states within 0.1 eV of the edge, that vertical distance falls to zero.", "The interpolation failed our checks on a uniform k-mesh of 108 points, so these masses are from one of 256, with any finer points near the band edges."]}, "run_times": {"this_property": ["r²SCAN+rVV10 single point with band energies, 11 runs (22 atoms, 3×3×3 k-mesh): from 9 s (bands at 18 k-points) to 95 s (bands at 320 k-points) on 16 vCPUs, summing to 6.5 min.", "BoltzTraP2, band interpolation and Boltzmann transport, 2 runs (22 atoms, 7 bands): 3 s (141 irreducible k-points) and 15 s (505 irreducible k-points) on 4 vCPUs (AMD EPYC).", "Together these used 1.8 vCPU-hours."]}}